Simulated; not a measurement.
{"formula": "AgAlCr4S8", "space_group": "F-43m", "property": "magnetic ordering temperature, exchange couplings and magnons", "method": {"name": "r²SCAN fit to collinear orders' energies, with a classical Monte Carlo", "program": "The DFT code and UppASD 6.0.2", "known_error": "On insulators in our tests, it came within a quarter of the measured ordering temperature for 8 of 17, and was mostly too high."}, "notes": ["The couplings are from the energies of collinear orders, with the relaxed crystal held. 11 runs were made, in cells of up to 28 atoms. The k-meshes have 25 to 64 points. The order's distortion, which is averaged out of the structure, is left out of these runs too. It lowers the calculated order, so the model can understate that order's stability and its ordering temperature.", "The Curie–Weiss temperature is much rougher than an ordering temperature, and can have the wrong sign where couplings compete.", "A coupling's neighbours are the number of such pairs that an atom of its first site has, on average.", "With the same couplings, quantum spins S would have mean-field and Curie–Weiss temperatures (S + 1)/S times as large as these classical ones.", "For Cr, Mn, Fe and Ni, r²SCAN's couplings are about 1.2 to 2.2 times too strong (judging by Alaei et al., arXiv:2504.15764). Classical spins order too low, which partly hides that in the temperature.", "The remaining notes are on the crystal's structure and ground state.", "r²SCAN can choose the wrong magnetic order, or give one to a crystal that really has none."], "caution": "Some of these results are doubtful; see the notes after them.", "structure": {"cell": {"a": 10.09}, "sites": [["Ag", "4a", 0, 0, 0], ["Al", "4c", 0.25, 0.25, 0.25], ["Cr", "16e", 0.628, 0.628, 0.628], ["S", "16e", 0.3816, 0.3816, 0.3816], ["S", "16e", 0.8607, 0.8607, 0.8607]], "relaxed_in": "r²SCAN", "starting_structure": "a calculated one from the Materials Project"}, "values": {"neel_temperature_K": null, "mean_field_temperature_K": 257, "curie_weiss_temperature_K": 219, "model_keeps_the_order": true, "magnon_bandwidth_meV": 61, "fastest_magnon_speed_km_per_s": 2.5, "mean_spins_with_what_they_induce_μB": {"Cr": 3.0}, "chief_couplings": [{"pair": "Cr–Cr", "distance_Å": 3.48, "neighbours": 3, "spins": "parallel", "J_meV": 21.3}, {"pair": "Cr–Cr", "distance_Å": 6.18, "neighbours": 12, "spins": "67% opposed", "J_meV": 0.22}, {"pair": "Cr–Cr", "distance_Å": 7.13, "neighbours": 6, "spins": "67% opposed", "J_meV": -1.1}, {"pair": "Cr–Cr", "distance_Å": 7.13, "neighbours": 6, "spins": "67% opposed", "J_meV": -0.6}]}, "ground_state": {"method": "r²SCAN", "program": "dft", "energy_above_hull_meV_per_atom": 0, "magnetic_order": "antiferromagnetic"}, "notes_on_the_results": {"notes": ["They are fitted to E = −Σ J e·e over pairs of unit vectors, so a positive J favours parallel spins. There are 5 couplings, out to 7.1 Å, which take in those of longer bonds. Of the couplings, 1 is too small to tell from none, and taken as none. The fit misses the energies by 0.53 meV per spin, where those energies span 50 meV per spin. So large a misfit could hide weak couplings that matter, so the results are rough.", "All of one atom's couplings add up to: Cr +66.4 meV. In such a sum each counts as positive where it favours this order. In the model, parallel spins lie 4.9 meV per spin above this order, with the structure held.", "In the model this order is stable against every small turn, so no spiral, canting or other order lies lower.", "In a classical Monte Carlo (UppASD) it orders at 14 K, against 257 K in mean field. In two directions or three the order has next to no stiffness against a slow twist, since its couplings are weak there, or cancel. The Monte Carlo's figure then rests on what little holds the order together, and on the shape of the sample that was simulated, so it isn't given as a value. Whether and where the real crystal orders would also depend on quantum fluctuations and on the anisotropy, which is left out.", "The magnons are from linear spin-wave theory without anisotropy. The long waves' speed in the slowest direction couldn't be settled.", "The remaining notes are on the crystal's structure and ground state.", "In its magnetic order, a distortion strains the crystal by up to 0.2%, which is averaged out in the structure that is given.", "Without a U, the gap in r²SCAN of a compound with moments on an open d shell can be several times too narrow."]}, "run_times": {"this_property": ["r²SCAN single point, 8 runs (spin-polarised): from 13 s (14 atoms, 4×4×4 k-mesh) to 49 s (28 atoms, 36 k-points) on 4 vCPUs (AMD EPYC), summing to 4.1 min.", "r²SCAN single point, 3 runs (28 atoms, spin-polarised): from 18 s (25 k-points) to 26 s (36 k-points) on 16 vCPUs (AMD EPYC), summing to 64 s.", "UppASD, classical Heisenberg Monte Carlo temperature scan with the model's ground state and spin waves (8 spins and 108 couplings per cell, supercells of some thousands of spins): 46 s on 16 vCPUs (AMD EPYC).", "Together these used 46 vCPU-minutes."]}}